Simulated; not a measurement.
{"formula": "PdTi4S8", "space_group": "F-43m", "property": "relaxed structure and formation energy", "method": {"name": "r²SCAN", "program": "dft", "known_error": "On compounds other than oxides and halides in our tests, it missed measured formation enthalpies by 0.06 eV per atom and volumes by 1.6% on average. Its competing phases and elements may have used any of our builds. Put on one zero, their energies agreed within 0.13 meV per atom in nine of ten, but about one magnetic run in fifty ended in another state."}, "notes": ["A learned potential took the relaxation's first steps, and DFT finished it. No distortion of lower symmetry was looked for, except any that an order of spins or orbitals brings, so the crystal may be unstable against one.", "The hull is built from a list of measured and predicted phases of these elements, in the same method. Most of those were relaxed by a learned potential and then loosely by DFT, which in a few left the potential's cell as it was.", "In our tests the cohesive energies of 22 transition metals missed by 0.4 eV per atom on average, and a compound carries its elements' errors in proportion.", "A label such as S1 counts that element's sites, in the structure's order."], "caution": "Some of these results are doubtful; see the notes after them.", "values": {"formation_energy_eV_per_atom": -1.372, "energy_above_hull_meV_per_atom": 39, "cohesive_energy_eV_per_atom": 4.95, "band_gap_eV": 0.0, "states_at_fermi_level_per_eV_per_atom": 0.16, "unenhanced_sommerfeld_coefficient_mJ_per_K2_per_mol_of_atoms": 0.37, "density_g_per_cm3": 3.66, "volume_Å3_per_atom": 19.32, "magnetic_order": "none", "dimensions_of_bonding": 3, "is_polar": false, "nearest_neighbours_Å": {"Pd–S": 2.31, "Ti–S": 2.43}, "neighbours": {"Pd": "4 S at 2.31 Å [PdS₄ tetrahedron]", "Ti": "6 S (3 at 2.43 and 3 at 2.45 Å) [TiS₆ octahedron, angles 85 to 93°]", "S1": "1 Pd at 2.31 Å and 3 Ti at 2.45 Å", "S2": "3 Ti at 2.43 Å"}, "shortest_distances_of_other_pairs_Å": {"Ti–Ti": 3.48}, "lowest_mixture_of_other_formulas": [{"formula": "PdTi5S10", "space_group": "P-1", "share_of_atoms": 0.615, "formation_energy_eV_per_atom": -1.426, "structure_is_by_analogy": true}, {"formula": "PdTi3S6", "space_group": "R-3", "share_of_atoms": 0.385, "formation_energy_eV_per_atom": -1.379, "structure_is_by_analogy": true}], "energy_above_that_mixture_meV_per_atom": 36}, "structure": {"cell": {"a": 10.016}, "sites": [["Pd", "4a", 0, 0, 0], ["Ti", "16e", 0.3771, 0.3771, 0.3771], ["S", "16e", 0.1333, 0.1333, 0.1333], ["S", "16e", 0.6198, 0.6198, 0.6198]], "relaxed_in": "r²SCAN", "before_relaxation": {"source": "a calculated one from the Alexandria database", "space_group": "F-43m", "cell": {"a": 10.049}, "sites": [["Pd", "4a", 0, 0, 0], ["Ti", "16e", 0.3776, 0.3776, 0.3776], ["S", "16e", 0.1335, 0.1335, 0.1335], ["S", "16e", 0.6199, 0.6199, 0.6199]]}}, "notes_on_the_results": {"notes": ["The states at the Fermi level are averaged over about 0.1 eV. Its bands overlap so little that this average may be what gives it most of them, so they and the Sommerfeld coefficient are only rough.", "Through its 4 S, Pd shares corners with 12 Ti. Through its 6 S, Ti shares edges with 6 Ti, and corners with 3 Pd.", "The formation energy is relative to fcc Pd (ferromagnetic in r²SCAN, unlike the real metal; the moments lower that metal by about 10 meV per Pd atom), ω-Ti (lower in r²SCAN than its usual form) and orthorhombic S₈.", "The crystal lies 39 meV per atom above another structure of this formula, one built by analogy with a form of NiTi₄S₈, in space group C2/m. That structure has a formation energy of −1.411 eV per atom and 18.5 Å³ per atom, and is listed with 13 atoms in its primitive cell. On its own mesh of k-points, that structure's gap is zero in r²SCAN.", "No lower state came from starting with parallel or opposed spins.", "It has no gap, as the valence and conduction bands overlap, by at least 0.18 eV.", "Its bands, in r²SCAN, touch or overlap only slightly, and that functional can close a real gap."]}, "run_times": {"relaxation_and_ground_state": ["The learned potential PET-MAD, first guess at the structure, which DFT may not use (13 atoms): 12 s on 4 vCPUs (AMD EPYC).", "r²SCAN single point, 7 runs (13 atoms): from 7 s (5×5×5 k-mesh, light settings) to 16 s (4×4×4 k-mesh, spin-polarised) on 4 vCPUs (Intel Xeon), summing to 80 s.", "r²SCAN single point, 2 runs (26 atoms, 64 k-points, spin-polarised, light settings): 14 to 15 s each on 16 vCPUs (AMD EPYC).", "r²SCAN relaxation (13 atoms, 6×6×6 k-mesh, 6 steps): 10 s on 16 vCPUs (AMD EPYC).", "r²SCAN single point with band energies, 3 runs (13 atoms, 6×6×6 k-mesh): from 14 s (bands at 12 k-points) to 23 s (bands at 45 k-points) on 4 vCPUs (Intel Xeon), summing to 51 s.", "r²SCAN single point with band energies (13 atoms, 6×6×6 k-mesh, bands at 134 k-points): 17 s on 16 vCPUs (AMD EPYC).", "Together these used 24 vCPU-minutes."]}}